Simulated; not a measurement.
{"formula": "Sc6Ru5Al", "space_group": "Immm", "property": "Bader charges", "method": {"name": "r²SCAN, with Bader's analysis of the density", "program": "our DFT code", "known_error": "In our tests on over 100 crystals, our DFT code's and VASP's mean charges of an element differed by 0.01 e in the median, and by about 0.3 e at most, in perchlorates, where our DFT code's match a calculation with all the electrons."}, "notes": ["Sites are numbered by element in the order of the structure's list, and are given only where an element's atoms differ by 0.05 e or more.", "A Bader charge is not an oxidation state: in a salt it's usually smaller, and in an alloy it also counts how the atoms share the space.", "Our own script averages the atoms' charges, and gives any maximum of the density on a bond between two like atoms of a non-metal or metalloid to those atoms.", "Electrons between the atoms, as in an electride, count as an atom's unless the density has a maximum there."], "structure": {"cell": {"a": 4.546, "b": 6.49, "c": 13.593}, "sites": [["Sc", "4g", 0, 0.2333, 0], ["Sc", "8l", 0, 0.2584, 0.3277], ["Ru", "2b", 0, 0.5, 0.5], ["Ru", "4i", 0, 0, 0.1678], ["Ru", "4j", 0.5, 0, 0.3403], ["Al", "2c", 0.5, 0.5, 0]], "relaxed_in": "r²SCAN", "starting_structure": "a calculated one from the Alexandria database"}, "values": {"mean_charges_e": {"Sc": 1.47, "Ru": -1.65, "Al": -0.58}, "charges_of_unlike_sites_e": {"Ru1": -1.71, "Ru2": -1.56, "Ru3": -1.69}, "mean_basin_volumes_Å3": {"Sc": 10.3, "Ru": 23.8, "Al": 19.9}}, "ground_state": {"method": "r²SCAN", "program": "our DFT code", "energy_above_hull_meV_per_atom": 0, "magnetic_order": "none"}, "run_times": {"this_property": ["Our DFT code, r²SCAN single point with Bader charges (12 atoms, 480 k-points): 16 s on 16 vCPUs (AMD EPYC)."]}}